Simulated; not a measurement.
{"formula": "DyNiSb", "space_group": "F-43m", "property": "the gap's shift by zero-point motion and by warming, and its slope", "method": {"name": "the gap with temperature, starting from the crystal as relaxed in r²SCAN", "program": "VASP 6.6.1; our DFT code; the learned potential PET-OMat", "settings": {"functional": "r2SCAN"}, "run_in": "r²SCAN", "by_quantity": ["band gap: r²SCAN's gap plus its shift to 300 K, by r²SCAN's harmonic phonons, and in part a learned potential's expansion of a structure that it relaxed and DFT didn't", "slope of the gap with temperature, zero-point shift of the gap: r²SCAN's harmonic phonons, and in part a learned potential's expansion of a structure that it relaxed and DFT didn't"], "in_general": "Second-order perturbation theory (Allen, Heine and Cardona, non-adiabatic) shifts the ground state's band edges by PBEsol's or r²SCAN's harmonic phonons, corrected for long polar waves. Thermal expansion comes from a learned potential, which relaxes the crystal itself, and its effect from the ground state's method. Anharmonicity, spin–orbit coupling and excitons are omitted. PBE's zero-point shifts mostly lie within 25% of measured ones (Miglio and others, 2020), and slopes are usually too gentle. A run that names no functional takes r²SCAN where the tool allows that for the crystal, and otherwise PBEsol. In our tests on 15 crystals, r²SCAN's zero-point shifts were 40% over measured ones at the median. PBEsol's shifts are ABINIT's or Quantum ESPRESSO 7.5's, with our own pseudopotentials. r²SCAN's are VASP's, from displaced supercells. Our scripts join the sums and work out α, the expansion, supercells' force constants and, outside ABINIT, the longest waves.", "caveats": ["Our PAW files hold the 4f electrons of Dy in the core, as those of a trivalent ion, so its 4f moments and levels are left out unless a method treats that shell by name."]}, "caution": "Some of these results are doubtful; see the notes after them.", "structure": {"cell": {"a": 6.309}, "sites": [["Dy", "4a", 0, 0, 0], ["Ni", "4c", 0.25, 0.25, 0.25], ["Sb", "4b", 0.5, 0.5, 0.5]], "relaxed_in": "r²SCAN", "starting_structure": "a measured one from the Crystallography Open Database"}, "values": {"zero-point_shift_of_the_gap_with_r²SCAN's_phonons_in_meV": -28, "shift_of_the_gap_at_300_K_from_the_static_crystal's_with_r²SCAN's_phonons_in_meV": -76, "change_of_the_gap_with_temperature_near_300_K_with_r²SCAN's_phonons_in_meV/K": -0.221, "change_of_the_gap_with_temperature_near_300_K_at_a_fixed_lattice_with_r²SCAN's_phonons_in_meV/K": -0.2, "zero-point_shift_of_the_gap_at_a_fixed_lattice_with_r²SCAN's_phonons_in_meV": -25, "shift_of_the_gap_at_300_K_at_a_fixed_lattice_with_r²SCAN's_phonons_in_meV": -69, "band_gap_at_300_K_with_r²SCAN's_phonons_in_eV": 0.34, "Fröhlich_coupling_α_of_the_more_strongly_coupled_carrier_with_r²SCAN's_phonons": 0.2}, "notes_on_the_results": {"notes": ["The gap with temperature, by the non-adiabatic theory of Allen, Heine and Cardona in VASP, with r²SCAN's electrons and harmonic phonons in the ground state's own cell. Between the ground state's band edges this calculation has a gap of 0.40 eV.", "At a fixed lattice, zero-point motion moves the valence edge (at Γ) by +12 meV and the conduction edge (at X) by −14, and so the gap by −25. At 300 K these are +34, −35 and −69 meV.", "For comparison, the long-range field of polar phonons alone would bind a hole by 3 meV (α = 0.12, with ⟨√m⟩² = 0.35 electron masses), and an electron by 5 meV (α = 0.21, with ⟨√m⟩² = 0.96 electron masses). That is Fröhlich's αħω, with ε∞ = 16.8, ε₀ = 19.7 and a mean polar phonon of 24 meV. The Born charges and ε∞ are by perturbation theory in our DFT code, with r²SCAN.", "The phonons' mean energy is 17 meV. The atoms' root mean square displacements along one axis at 0 and 300 K are, in pm: Ni 4.4 and 8.1; Sb 3.3 and 6.8; Dy 3.1 and 6.9.", "The thermal expansion is by the quasi-harmonic approximation to first order, in the learned potential PET-OMat, on a structure that the potential relaxed and DFT didn't. Put on the ground state's own cell, it changes the volume by +0.39% at 0 K and +1.20% at 300 K. In r²SCAN that moves the gap by −2 and −7 meV, with a slope of −0.021 meV/K near 300 K. Such potentials' expansions are typically 10 to 20% off measurement. No other learned potential that this tool uses knows all its elements, to check that by.", "In all, the gap lies −28 meV from the static crystal's at 0 K, and −76 meV at 300 K. Near 300 K it changes by −0.221 meV/K: −0.200 by vibrations and −0.021 by expansion. With r²SCAN's static gap of 0.42 eV, that leaves 0.34 eV at 300 K.", "The phonons were calculated in one supercell, of 48 atoms and with one wave vector for its electrons, and interpolated to a mesh of 28×28×28, with a correction for longer polar waves. Halving that mesh moves the shifts at 0 and 300 K by 1 and 0 meV, and the slope by 0.01 meV/K. The gap is narrower than any on which the supercell's one wave vector has been tested, so that may screen the vibrations wrongly. Spin–orbit coupling is left out, which with Sb can change an edge and its shift."], "on_the_method": {"caveats": ["Its expansion is a learned potential's. Such potentials' expansions are typically 10 to 20% off measurement."]}}, "run_times": {"this_calculation": ["Our DFT code, r²SCAN single point, 5 runs (3 atoms): from 3 s (7×7×7 k-mesh) to 4 s (9×9×9 k-mesh) on 4 vCPUs (AMD EPYC), summing to 16 s.", "Our DFT code, r²SCAN DFPT permittivity and Born charges with their ground state (3 atoms, 7×7×7 k-mesh, 10×10×10 non-uniform k-mesh for the field's response in a reduced basis): 78 s on 4 vCPUs (Intel Xeon).", "The learned potential PET-OMat, relaxation, and quasi-harmonic phonons in supercells (3-atom unit cell): 35 s on 4 vCPUs (AMD EPYC).", "Our DFT code, r²SCAN single point with band energies, 4 runs (3 atoms, 7×7×7 k-mesh, bands at 34 k-points): 3 s each on 4 vCPUs (AMD EPYC), summing to 12 s."]}}